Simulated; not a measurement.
{"formula": "RbBi(SCN)4", "space_group": "P2_12_12", "property": "refractive index and optical absorption", "method": {"name": "r²SCAN with spin–orbit coupling, by independent particles, with the shift that would give HSE06's gap without the coupling, and without excitons, local fields or phonons", "program": "dft", "known_error": "In our tests it missed 15 measured gaps of compounds of Tl, Pb or Bi by 0.4 eV on average, mostly too low, and eight refractive indices were 4% too high."}, "notes": ["Each transition is smeared by 0.1 eV, which limits how well an onset is placed.", "Local fields, which are strong in a molecule or a molecular ion, would lower the index most along its bonds, and can halve the birefringence.", "The remaining notes are on the crystal's structure and ground state.", "Without spin–orbit coupling, the gap in r²SCAN of a compound of Pb, Bi or Po can be far wider than the real one, as it is in PbTe and Bi₂Te₃.", "With spin–orbit coupling a gap in r²SCAN is usually too narrow, so it needn't be nearer the real one than the gap without."], "caution": "The crystal's structure or ground state is in some doubt; see the notes after the results.", "values": {"refractive_index_at_long_wavelengths": 2.12, "electronic_permittivity": 4.51, "refractive_index_at_589_nm": 2.29, "refractive_index_at_589_nm_by_polarisation": {"along a": 2.02, "along b": 2.49, "along c": 2.33}, "birefringence_at_long_wavelengths": 0.357, "birefringence_at_589_nm": 0.466, "abbe_number": 7.0, "onset_of_direct_absorption_at_1_per_μm_eV": 2.9, "onset_above_band_gap_eV": 0.05, "onset_of_direct_absorption_at_10_per_μm_eV": 3.08, "direct_absorption_at_589_nm_per_μm": 0, "efficiency_of_an_ideal_solar_cell_0.5_μm_thick_by_direct_absorption_percent": 5.5}, "structure": {"cell": {"a": 7.886, "b": 11.153, "c": 6.583}, "sites": [["Rb", "2a", 0, 0, 0.1547], ["Bi", "2b", 0, 0.5, 0.5347], ["C", "4c", 0.0427, 0.3657, 0.9444], ["C", "4c", 0.196, 0.7562, 0.614], ["N", "4c", 0.1263, 0.4001, 0.8056], ["N", "4c", 0.2161, 0.6516, 0.598], ["S", "4c", 0.0744, 0.6796, 0.1275], ["S", "4c", 0.1645, 0.8987, 0.6387]], "relaxed_in": "r²SCAN", "starting_structure": "a measured one from the Crystallography Open Database"}, "ground_state": {"method": "r²SCAN", "program": "dft", "energy_above_hull_meV_per_atom": 250, "magnetic_order": "none"}, "notes_on_the_results": {"notes": ["Every transition is moved up by 0.59 eV, which without the coupling would make the least direct gap 3.66 eV, as in HSE06. The coupling narrows r²SCAN's least direct gap by 0.76 eV, to 2.31 eV, which the shift makes 2.90 eV. It narrows r²SCAN's band gap by 0.74 eV, and the same change turns the 3.60 eV in HSE06 into 2.86 eV.", "The polarisations' onsets lie close together: their spread, from where one reaches 1 per μm to where all do, is 0.04 eV.", "Up to 10 eV, the mean ε₂, smoothed by 0.1 eV, has peaks of 5.4 at 3.4 eV, 5.2 at 4.8 eV and 5.8 at 6.2 eV.", "Sunlight (AM1.5G) offers 2.7 mA/cm² above the band gap of 2.86 eV, of which a film 500 nm thick on a mirror, with no reflection at its front, absorbs 2.4. With only the radiative loss of a perfect absorber with that gap, a film's efficiency would be 5.5%.", "Without the coupling, by the same functional and shift, absorption would reach 1 per μm at 3.66 eV, which is 0.06 eV above its band gap of 3.60 eV; the index at 589 nm would be 2.20; the Abbe number would be 12.0; a film's efficiency would be 0.7%.", "The remaining notes are on the crystal's structure and ground state.", "The crystal's relaxation moved far from the starting structure."]}, "run_times": {"this_property": ["r²SCAN single point (28 atoms, 18 k-points): 22 s on 4 vCPUs (AMD EPYC).", "HSE06 single point with band energies (28 atoms, 12 k-points, bands at 9 k-points): 61 s on 16 vCPUs (AMD EPYC).", "r²SCAN+SOC single point with band energies (28 atoms, 18 k-points, with a search for the band edges over many further k-points): 37 s on 16 vCPUs (AMD EPYC).", "r²SCAN+SOC single point with independent-particle optics (28 atoms, 24 k-points, 648-point k-mesh for the optics, 220 empty bands): 45 min on 32 vCPUs (Intel Xeon).", "r²SCAN single point with independent-particle optics (28 atoms, 24 k-points, 648-point k-mesh for the optics, 110 empty bands): 6.4 min on 16 vCPUs (AMD EPYC).", "r²SCAN single point with independent-particle optics (28 atoms, 36 k-points, 110 empty bands, k·p interpolation between the k-points): 16 min on 4 vCPUs (AMD EPYC).", "Together these used 27 vCPU-hours."]}}